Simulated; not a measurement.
{"formula": "Sc4Rh3Ir", "space_group": "I4/mmm", "property": "plasma frequency and Fermi velocity", "method": {"name": "r²SCAN", "program": "The DFT code and BoltzTraP2 26.3.1", "known_error": "In our tests on 28 metals, its plasma frequencies missed the measured ones by 13% in the median and were mostly too high, most of all in the magnets Fe and FeSn, at 1.7 and 2.6 times the measured."}, "notes": ["BoltzTraP2 interpolated the bands from 14266 irreducible k-points. The sums over the Fermi surface are at 300 K, without spin–orbit coupling. The plasma frequency is Drude's, unscreened. All electrons are taken to have one mean free path λ, which isn't calculated. Correlations that make electrons heavier are left out."], "structure": {"cell": {"a": 4.541, "c": 12.839}, "sites": [["Sc", "8g", 0, 0.5, 0.1248], ["Rh", "2a", 0, 0, 0], ["Rh", "4e", 0, 0, 0.2497], ["Ir", "2b", 0, 0, 0.5]], "relaxed_in": "r²SCAN", "starting_structure": "a calculated one from the Alexandria database"}, "values": {"plasma_frequency_eV": 3.91, "rms_fermi_velocity_1e5_m_per_s": 5.77, "resistivity_times_mean_free_path_1e-16_ohm_m2": 20.1, "lowest_plasma_frequency_eV": 3.9, "highest_plasma_frequency_eV": 3.92, "resistivity_times_mean_free_path_along_best_axis_1e-16_ohm_m2": 19.7, "resistivity_times_mean_free_path_along_worst_axis_1e-16_ohm_m2": 21.0}, "ground_state": {"method": "r²SCAN", "program": "dft", "energy_above_hull_meV_per_atom": 1, "magnetic_order": "none"}, "notes_on_the_results": {"notes": ["The plasma frequency is 3.92 eV in the ab plane and 3.90 along c, with a root mean square of 3.91. On their own k-mesh, these sums have 0.29 states per eV and atom at the Fermi level.", "The resistivity times λ is 19.7 × 10⁻¹⁶ Ω m² in the ab plane and 21.0 along c, with a harmonic mean of 20.1."]}, "run_times": {"this_property": ["r²SCAN single point with band energies, 2 runs (8 atoms, 400 k-points): 12 s (bands at 65 k-points) and 20 s (bands at 153 k-points) on 4 vCPUs (AMD EPYC).", "r²SCAN single point with band energies, 27 runs (8 atoms, 400 k-points): from 8 s (bands at 338 k-points) to 24 s (bands at 1,296 k-points) on 16 vCPUs (AMD EPYC), summing to 7.9 min.", "BoltzTraP2, band interpolation and Boltzmann transport, 5 runs (8 atoms, 8 bands): from 8 s (65 irreducible k-points) to 53 s (2,326 irreducible k-points) on 4 vCPUs (AMD EPYC), summing to 96 s.", "BoltzTraP2, band interpolation and Boltzmann transport, 2 runs (8 atoms, 8 bands): 3.6 min (6,875 irreducible k-points) and 19 min (14,266 irreducible k-points) on 32 vCPUs.", "Together these used 15 vCPU-hours."]}}